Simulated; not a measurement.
{"formula": "C16H15F3N2S", "space_group": "P-1", "property": "spin–orbit splittings at the band edges", "method": {"name": "r²SCAN with spin–orbit coupling", "program": "dft", "known_error": "In our tests on 11 semiconductors with no atom heavier than tellurium, r²SCAN's split-off energies were typically 5% under the measured ones (in Carrier and Wei, arXiv:cond-mat/0403409), while its gaps are usually too narrow, and its spin splittings have had only one test against measurement (Sakano et al., arXiv:1205.3005)."}, "notes": ["The bands, and so the gap, were made self-consistent with spin–orbit coupling, with no atom moved.", "The crystal has an inversion, which with time reversal keeps every level twofold, so no band's spins are split.", "Coordinates of k are in the reciprocal axes of the conventional cell.", "The remaining notes are on the crystal's structure and ground state.", "In a crystal of molecules, the gap in r²SCAN+rVV10 was typically 35 to 45% narrower than by G₀W₀ in our tests."], "caution": "The crystal's structure or ground state is in some doubt; see the notes after the results.", "structure": {"cell": {"a": 6.509, "b": 6.993, "c": 16.333, "alpha": 76.07, "beta": 82.63, "gamma": 94.58}, "sites": [["C", "2i", 0.0583, 0.2963, 0.2424], ["C", "2i", 0.0166, 0.6351, 0.8338], ["C", "2i", 0.0203, 0.8549, 0.1661], ["C", "2i", 0.0483, 0.8249, 0.2508], ["C", "2i", 0.0697, 0.7345, 0.6798], ["C", "2i", 0.2321, 0.6183, 0.4169], ["C", "2i", 0.2231, 0.5958, 0.8309], ["C", "2i", 0.1907, 0.9144, 0.1013], ["C", "2i", 0.2468, 0.8565, 0.2723], ["C", "2i", 0.2738, 0.8325, 0.3641], ["C", "2i", 0.3066, 0.531, 0.9134], ["C", "2i", 0.2776, 0.6966, 0.6775], ["C", "2i", 0.3538, 0.6234, 0.7539], ["C", "2i", 0.3893, 0.9441, 0.1218], ["C", "2i", 0.4168, 0.9158, 0.2069], ["C", "2i", 0.4217, 0.3236, 0.4303], ["H", "2i", 0.0851, 0.219, 0.6986], ["H", "2i", 0.1348, 0.167, 0.85], ["H", "2i", 0.0116, 0.7906, 0.6202], ["H", "2i", 0.0827, 0.3847, 0.1057], ["H", "2i", 0.0786, 0.5517, 0.4111], ["H", "2i", 0.1661, 0.9163, 0.3944], ["H", "2i", 0.2168, 0.2598, 0.2408], ["H", "2i", 0.2329, 0.6107, 0.4845], ["H", "2i", 0.1676, 0.9375, 0.0352], ["H", "2i", 0.4315, 0.892, 0.3685], ["H", "2i", 0.3797, 0.8868, 0.5593], ["H", "2i", 0.5102, 0.5838, 0.3427], ["H", "2i", 0.4285, 0.055, 0.7772], ["H", "2i", 0.5146, 0.5953, 0.7536], ["H", "2i", 0.477, 1.0082, 0.9282], ["N", "2i", 0.3926, 0.5057, 0.3879], ["N", "2i", 0.4076, 0.7551, 0.598], ["S", "2i", 0.2545, 0.1932, 0.5175], ["F", "2i", 0.2341, 0.3415, 0.956], ["F", "2i", 0.2494, 0.6437, 0.967], ["F", "2i", 0.5157, 0.5423, 0.9023]], "relaxed_in": "r²SCAN+rVV10", "starting_structure": "a measured one from the Crystallography Open Database"}, "values": {"r²SCAN_gap_without_the_coupling_eV": 3.48, "r²SCAN_gap_with_the_coupling_eV": 3.48, "valence_top_at": "zone-boundary point k = (0, 0.5, 0)", "conduction_bottom_at": "near k = (−0.38, 0.42, 0.58)", "valence_spin_splitting_meV": 0, "valence_spin_splitting_coefficient_α_eV_Å": 0, "conduction_spin_splitting_meV": 0, "conduction_spin_splitting_coefficient_α_eV_Å": 0}, "ground_state": {"method": "r²SCAN+rVV10", "program": "dft", "energy_above_hull_meV_per_atom": 226, "magnetic_order": "none"}, "notes_on_the_results": {"notes": ["Without the coupling, neither edge is a threefold level that lies clear of the other bands, so no split-off energy is given.", "The remaining notes are on the crystal's structure and ground state.", "The crystal's relaxation moved far from the starting structure.", "Its volume ends 10% smaller and its cell's a ends 7% shorter than in the measured structure from which it began. The calculation leaves out thermal and zero-point expansion."]}, "run_times": {"this_property": ["r²SCAN single point, 2 runs (74 atoms): 17 s (16 k-points) and 36 s (60 k-points) on 16 vCPUs (Intel Xeon).", "r²SCAN single point with band energies, 3 runs (74 atoms, 16 k-points): from 21 s (bands at 15 k-points) to 69 s (bands at 72 k-points) on 16 vCPUs (Intel Xeon), summing to 2.1 min.", "r²SCAN+SOC single point with band energies (74 atoms, 16 k-points, with a search for the band edges over many further k-points): 66 s on 16 vCPUs (Intel Xeon).", "Together these used 65 vCPU-minutes."]}}